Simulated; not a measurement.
{"material": "amorphous Al₂O₃", "defect": "interstitial Co", "method": "These results are calculated by density functional theory, in the hybrid HSE06 unless a key names another functional. The film is modelled by 6 periodic cells, with no surface, which were chosen from 8 for a low energy and a wide gap. First the learned potential PET-MAD-S 1.6 quenched them from the melt at about 60 K/ps, with springs to keep hot anions from pairing. r²SCAN then aged each by keeping whichever of over 100 local disturbances lowered it, and r²SCAN+rVV10 relaxed it to zero stress. Plain r²SCAN then relaxed its atoms once more. Each site is a random hollow of a cell. The film only relaxes about the defect, and isn't melted or annealed with it, so an impurity that was there during growth may be bonded otherwise. The search can move the defect by a bond or more, and to another place at each charge. Our plane-wave PAW DFT code relaxed each charge at fixed volume and spin, first in r²SCAN (500 eV) from distorted starts and from the neighbouring charges' structures, and then in HSE06 (450 eV) from the best of those, at the k-point (¼, ¼, ¼), with Γ too for the band edges. Spin–orbit coupling and zero-point motion are left out. Charged cells have Kumagai and Oba's correction, and vertical levels that of Gake et al., both in our own code, with the film's dielectric constants from perturbation theory in r²SCAN, at Γ in one to three of its cells.", "known_error": "In our tests, mostly on vacancies, H and main-group guests in oxides and nitrides, a site's thermodynamic level in HSE06 moved by 0.05 eV in VASP at the same structures (root mean square), by 0.2 in a cell four times as large, and by 0.2 with 60% more starts, which moved a mean of six sites by 0.1. Most hardly moved, and a few by 1 eV or more. Those starts moved HSE06's vertical levels by 0.4 eV, and formation energies in both HSE06 and r²SCAN by 0.2, apart from two sites in Si₃N₄. Where we compared them, HSE06's gaps of such cells lay from about 1.5 eV under measured ones (SiO₂ and AlN) to about 1 over (Nb₂O₅), so whether a level near an edge is in a real film's gap isn't settled.", "check_against_measurements": "In HSE06, eleven vertical levels in amorphous oxides were 0.9 eV from measured absorption, photoemission and detrapping energies (root mean square), which misses our bar of 0.6, though an absorption also has the attraction that these leave out. The error in a change was 1.2 eV, against 2.1 for predicting none. HSE06's thermodynamic levels in two silicate glasses failed against redox potentials in melts: under 80% of pairs were in order, and changes were worse than predicting none. A melt compensates each charge and these cells don't, and the errors follow the defect's charge, by about 1 eV for each unit.", "definitions": "A level is the Fermi level at which two relaxed charges are equal in energy, whatever barrier lies between them. A vertical level keeps the atoms of its first charge, and has no attraction between electron and hole. Each method's edges are its own highest filled and lowest empty levels of the same cell with nothing added. They can be tail states, and they and the film's own traps can lie on the miscoordinated atoms that a fast quench leaves. U is the level at which a charge gains an electron less that at which it loses one. It is given only at sites where every carrier is on or beside the defect, and the spin on the Co changes in both steps with no bond between anions made or broken, so its mean needn't be the difference of the mean levels. A carrier counts as spread if under about half of it lies in a sphere of 15 atoms' volume. So small a cell can't hold a shallow, hydrogen-like state. A state with no unpaired electron is spin-restricted. Each method has its own state of each charge, which is the lowest that it found, except that one with a spread carrier has to be 0.7 eV lower to count, and one with a carrier trapped elsewhere 0.5 eV. Charges that weren't tried can be lower, as the film itself can trap further carriers. A bond is any contact within 0.45 Å of the covalent radii's sum that no third atom bridges at over 80°. Formation energies have the Fermi level at the method's own valence edge, and exchange atoms with fcc Co. They leave out what the glass itself gained, where undoing the defect shows a gain. If the Co held all the change, its formal valence would be the charge. An atom's spin or share is that in its Voronoi cell.", "charges_tried": ["+3", "+2", "+1", "0"], "charges_left_out_as_too_large_for_the_cell": ["+4"], "site": "4 of 6", "place_angstrom": [1.2, 6.51, 6.83], "the_host_cells_atoms_by_number_of_bonds_in_r2scan": {"Al": {"4": 21, "5": 19, "6": 4}, "O": {"2": 3, "3": 55, "4": 8}}, "structure_before_relaxing_made_from_the_r2scan_host": {"lattice_angstrom": [[10.424, -0.027, -0.093], [-0.027, 10.313, 0.183], [-0.093, 0.183, 10.787]], "positions_angstrom": {"Al1": [9.85, 7.89, 7.23], "Al2": [8.38, 10.27, 3.46], "Al3": [8.18, 6.14, 5.24], "Al4": [0.93, 5.05, 7.98], "Al5": [5.69, 5.9, 3.45], "Al6": [1.79, 2.8, 6.66], "Al7": [2.08, 7.62, 9.2], "Al8": [0.08, 8.21, 1.06], "Al9": [9.79, 3.28, 1.02], "Al10": [8.71, 2.98, 4.95], "Al11": [10.12, 2.55, 9.22], "Al12": [8.47, 6.77, 2.45], "Al13": [10.08, 0.54, 0.66], "Al14": [3.24, 4.98, 10.33], "Al15": [7.33, 9.26, 1.21], "Al16": [2.07, 2.69, 1.3], "Al17": [3.7, 8.1, 3.71], "Al18": [0.57, 10.31, 8.27], "Al19": [4.55, 8.71, 7.82], "Al20": [1.11, 3.77, 4.0], "Al21": [7.0, 4.53, 1.14], "Al22": [7.27, 2.22, 7.83], "Al23": [0.56, 6.94, 4.16], "Al24": [3.09, 0.66, 7.78], "Al25": [1.94, 8.87, 6.0], "Al26": [5.42, 0.74, 9.89], "Al27": [2.8, 9.81, 0.2], "Al28": [8.32, 0.25, 6.35], "Al29": [4.83, 7.76, 10.85], "Al30": [5.78, 5.76, 9.36], "Al31": [1.36, 9.85, 2.83], "Al32": [8.49, 5.01, 8.98], "Al33": [4.83, 2.98, 2.82], "Al34": [5.96, 4.3, 5.68], "Al35": [7.58, 2.14, 2.01], "Al36": [8.29, 9.9, 9.42], "Al37": [4.92, 10.07, 2.38], "Al38": [0.58, 5.84, 0.12], "Al39": [6.44, 8.54, 5.09], "Al40": [7.16, 7.53, 7.83], "Al41": [3.32, 6.19, 6.44], "Al42": [2.79, 5.4, 2.52], "Al43": [4.75, 3.17, 8.2], "Al44": [2.83, 1.24, 3.98], "O45": [5.56, 4.17, 3.92], "O46": [1.97, 10.01, 4.57], "O47": [4.52, 1.31, 3.33], "O48": [7.72, 4.46, 5.35], "O49": [6.88, 5.97, 2.14], "O50": [10.33, 3.52, 5.09], "O51": [4.58, 10.24, 8.76], "O52": [5.96, 8.41, 6.79], "O53": [3.22, 9.2, 2.4], "O54": [8.24, 1.85, 3.64], "O55": [3.39, 2.39, 7.51], "O56": [9.81, 0.73, 9.14], "O57": [4.82, 5.53, 5.99], "O58": [9.09, 9.28, 0.43], "O59": [5.7, 8.5, 1.32], "O60": [8.51, 8.28, 8.72], "O61": [3.24, 8.37, 10.4], "O62": [0.69, 3.5, 2.28], "O63": [7.19, 5.14, 10.3], "O64": [3.4, 7.29, 7.88], "O65": [0.7, 7.7, 10.39], "O66": [2.95, 3.34, 10.73], "O67": [8.33, 1.98, 6.3], "O68": [3.35, 9.64, 6.79], "O69": [8.52, 3.22, 8.68], "O70": [0.81, 8.07, 2.81], "O71": [9.85, 5.92, 7.98], "O72": [3.28, 3.71, 2.51], "O73": [7.43, 0.41, 7.87], "O74": [9.67, 6.57, 1.18], "O75": [8.33, 7.39, 6.39], "O76": [7.07, 5.76, 8.03], "O77": [0.75, 3.31, 8.11], "O78": [4.43, 4.73, 8.86], "O79": [4.77, 5.8, 0.14], "O80": [2.07, 4.93, 6.65], "O81": [6.86, 10.19, 10.44], "O82": [9.73, 9.74, 6.96], "O83": [2.08, 0.24, 9.22], "O84": [9.32, 6.28, 3.92], "O85": [8.41, 3.87, 1.92], "O86": [2.13, 5.55, 0.95], "O87": [8.74, 1.76, 0.73], "O88": [8.11, 8.49, 2.66], "O89": [1.13, 9.77, 0.95], "O90": [5.97, 3.09, 6.9], "O91": [7.7, 9.79, 5.05], "O92": [1.84, 5.76, 9.33], "O93": [1.09, 8.53, 7.98], "O94": [2.3, 2.68, 4.87], "O95": [6.9, 0.36, 2.12], "O96": [0.58, 2.12, 0.19], "O97": [2.08, 1.26, 2.37], "O98": [9.89, 4.59, 10.34], "O99": [0.5, 7.74, 5.73], "O100": [5.18, 9.02, 3.98], "O101": [2.96, 7.53, 5.2], "O102": [1.43, 1.04, 6.93], "O103": [5.89, 2.27, 9.2], "O104": [5.72, 7.63, 9.23], "O105": [1.58, 5.5, 3.81], "O106": [10.02, 0.15, 2.51], "O107": [4.37, 0.39, 0.47], "O108": [6.69, 6.85, 4.54], "O109": [6.06, 3.04, 1.57], "O110": [4.11, 6.49, 2.99], "Co111": [1.2, 6.51, 6.83]}}, "gap_in_hse06_ev": 5.44, "gap_in_r2scan_ev": 4.34, "levels": [{"charges": "+3/+2", "above_valence_edge_in_hse06_ev": -0.48, "below_conduction_edge_in_hse06_ev": 5.92, "above_valence_edge_in_r2scan_ev": -0.89, "notes_on_hse06": ["Here it lies below the valence edge, so charge +3 is at best metastable."]}, {"charges": "+2/+1", "above_valence_edge_in_hse06_ev": 2.86, "below_conduction_edge_in_hse06_ev": 2.58, "above_valence_edge_in_r2scan_ev": 1.77}, {"charges": "+1/0", "above_valence_edge_in_hse06_ev": 4.52, "below_conduction_edge_in_hse06_ev": 0.91, "above_valence_edge_in_r2scan_ev": 3.42}], "vertical_levels": [{"from_charge": "+3", "to_charge": "+2", "above_valence_edge_in_hse06_ev": 1.15, "below_conduction_edge_in_hse06_ev": 4.29}, {"from_charge": "+2", "to_charge": "+1", "above_valence_edge_in_hse06_ev": 4.16, "below_conduction_edge_in_hse06_ev": 1.28}, {"from_charge": "+1", "to_charge": "+2", "above_valence_edge_in_hse06_ev": 1.52, "below_conduction_edge_in_hse06_ev": 3.92}, {"from_charge": "0", "to_charge": "+1", "above_valence_edge_in_hse06_ev": 2.86, "below_conduction_edge_in_hse06_ev": 2.58}], "u_by_charge_in_hse06_ev": {"+2": 3.34, "+1": 1.66}, "states_in_hse06": [{"charge": "+3", "unpaired_electrons": 4, "carriers": "on or beside the defect", "formation_energy_in_r2scan_ev": -0.35, "correction_included_in_hse06_ev": 2.75, "bonds_of_the_added_Co": "O at 1.78, O at 1.93, O at 1.96, O at 2.18, O at 2.24, O at 2.26 Å", "atoms_with_most_spin": [{"atom": "Co111", "spin": 3.16}, {"atom": "O67", "spin": 0.3, "from_the_added_atom_angstrom": 1.8, "bonds": "Al at 1.77, Co at 1.78, Al at 2.05 Å"}, {"atom": "O71", "spin": 0.17, "from_the_added_atom_angstrom": 1.9, "bonds": "Al at 1.78, Co at 1.93, Al at 1.96 Å"}, {"atom": "O50", "spin": 0.11, "from_the_added_atom_angstrom": 2.0, "bonds": "Al at 1.76, Al at 1.76, Co at 1.96 Å"}], "other_minima": [{"uncorrected_energy_over_this_in_hse06_ev": 0.17, "unpaired_electrons": 2}], "unpaired_electrons_tried_in_either_method": [0, 2, 4], "starts": {"HSE06": 2, "r²SCAN": 22}, "largest_force_ev_per_angstrom": 0.037, "relaxed_positions_of_atoms_that_moved_over_0.15_angstrom": {"Al1": [9.85, 8.21, 7.03], "Al4": [1.04, 4.91, 8.0], "Al6": [2.03, 2.7, 6.68], "Al10": [8.59, 3.41, 4.0], "Al28": [8.34, 0.4, 6.26], "Al32": [8.45, 4.9, 9.11], "Al35": [7.42, 1.93, 1.91], "O50": [10.12, 3.64, 4.83], "O54": [8.08, 1.8, 3.56], "O55": [3.51, 2.31, 7.56], "O60": [8.61, 8.36, 8.63], "O63": [7.18, 4.99, 10.42], "O67": [8.42, 2.17, 6.3], "O71": [9.73, 5.23, 7.67], "O76": [7.14, 5.75, 8.17], "O77": [0.68, 3.14, 7.96], "O80": [2.16, 4.78, 6.67], "O82": [9.8, 9.97, 6.84], "O85": [8.46, 3.91, 2.2], "O102": [1.6, 0.97, 6.89], "Co111": [-1.05, 3.66, 6.74]}}, {"charge": "+2", "unpaired_electrons": 3, "carriers": "on or beside the defect", "lowest_of_the_charges_tried_at_fermi_levels": "below 2.86 eV", "formation_energy_in_r2scan_ev": -1.23, "correction_included_in_hse06_ev": 1.41, "bonds_of_the_added_Co": "O at 1.99, O at 2.05, O at 2.08, O at 2.10, O at 2.19, O at 2.31 Å", "atoms_with_most_spin": [{"atom": "Co111", "spin": 2.7}], "unpaired_electrons_tried_in_either_method": [1, 3], "starts": {"HSE06": 1, "r²SCAN": 16}, "largest_force_ev_per_angstrom": 0.009, "relaxed_positions_of_atoms_that_moved_over_0.15_angstrom": {"Al1": [9.84, 8.17, 7.06], "Al4": [1.05, 4.97, 8.07], "Al6": [1.99, 2.76, 6.7], "Al10": [8.51, 3.03, 4.58], "Al28": [8.34, 0.38, 6.25], "Al35": [7.5, 2.03, 1.89], "O50": [10.12, 3.6, 4.93], "O54": [8.12, 1.73, 3.53], "O60": [8.59, 8.36, 8.62], "O67": [8.3, 2.14, 6.14], "O71": [9.8, 5.47, 7.87], "O82": [9.79, 9.95, 6.85], "Co111": [-1.01, 3.8, 6.88]}}, {"charge": "+1", "unpaired_electrons": 2, "carriers": "on or beside the defect", "lowest_of_the_charges_tried_at_fermi_levels": "above 2.86 eV and below 4.52 eV", "formation_energy_in_r2scan_ev": 0.54, "correction_included_in_hse06_ev": 0.45, "bonds_of_the_added_Co": "O at 2.08, O at 2.17, O at 2.22, O at 2.24, O at 2.27, O at 2.35 Å", "atoms_with_most_spin": [{"atom": "Co111", "spin": 1.91}], "other_minima": [{"uncorrected_energy_over_this_in_hse06_ev": 0.17, "unpaired_electrons": 2}], "unpaired_electrons_tried_in_either_method": [0, 2, 4], "starts": {"HSE06": 2, "r²SCAN": 18}, "largest_force_ev_per_angstrom": 0.008, "relaxed_positions_of_atoms_that_moved_over_0.15_angstrom": {"Al1": [9.85, 8.03, 7.15], "Al6": [1.93, 2.8, 6.72], "Al10": [8.54, 2.97, 4.69], "O50": [10.13, 3.61, 4.87], "O54": [8.12, 1.76, 3.53], "O71": [9.85, 5.76, 7.99], "Co111": [-0.98, 3.96, 6.9]}}, {"charge": "0", "unpaired_electrons": 1, "carriers": "on or beside the defect", "lowest_of_the_charges_tried_at_fermi_levels": "above 4.52 eV", "formation_energy_in_r2scan_ev": 3.96, "bonds_of_the_added_Co": "O at 1.88, O at 1.92, Al at 2.27, Al at 2.33 Å", "atoms_with_most_spin": [{"atom": "Co111", "spin": 1.19}], "other_minima": [{"uncorrected_energy_over_this_in_hse06_ev": 0.29, "unpaired_electrons": 1}, {"uncorrected_energy_over_this_in_hse06_ev": 0.46, "unpaired_electrons": 3}], "unpaired_electrons_tried_in_either_method": [1, 3], "starts": {"HSE06": 3, "r²SCAN": 17}, "largest_force_ev_per_angstrom": 0.046, "relaxed_positions_of_atoms_that_moved_over_0.15_angstrom": {"Al1": [9.84, 8.06, 7.09], "Al6": [1.97, 2.8, 6.75], "Al10": [8.52, 2.98, 4.79], "O45": [5.39, 4.16, 3.91], "O48": [7.55, 4.44, 5.1], "O50": [10.12, 3.64, 4.89], "O71": [9.85, 5.75, 8.01], "O77": [0.88, 3.24, 8.2], "O80": [2.28, 4.81, 6.75], "O82": [9.78, 9.87, 6.88], "Co111": [-0.58, 4.78, 6.47]}}]}